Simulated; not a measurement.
{"formula": "Ba2Pt4Ge3Bi", "space_group": "P-4m2", "property": "electric field gradients and quadrupole couplings", "method": {"name": "r²SCAN", "program": "dft", "known_error": "These runs use's own PAW data, which differ from the ground state's."}, "notes": ["Spin–orbit coupling is left out, which can move the gradients at and beside Pt and Bi. In our tests it moved some heavy elements' by next to nothing, and Bi's in Bi₂Se₃ by over half."], "values": {"sites": {"Ba": {"Vzz_1e21_V_per_m2": 2.51, "asymmetry": 0.73, "isotope": "137Ba", "quadrupole_coupling_size_MHz": 14.3, "highest_NQR_line_MHz": 7.76}, "Pt1": {"Vzz_1e21_V_per_m2": 25.0, "asymmetry": 0.0}, "Pt2": {"Vzz_1e21_V_per_m2": 25.4, "asymmetry": 0.0}, "Pt3": {"Vzz_1e21_V_per_m2": -8.46, "asymmetry": 0.59}, "Ge1": {"Vzz_1e21_V_per_m2": -8.53, "asymmetry": 0.0, "isotope": "73Ge", "quadrupole_coupling_size_MHz": 40.4, "highest_NQR_line_MHz": 6.74}, "Ge2": {"Vzz_1e21_V_per_m2": -5.54, "asymmetry": 0.06, "isotope": "73Ge", "quadrupole_coupling_size_MHz": 26.2, "highest_NQR_line_MHz": 4.37}, "Bi": {"Vzz_1e21_V_per_m2": -38.8, "asymmetry": 0.0, "Vzz_axis": "along c", "isotope": "209Bi", "quadrupole_coupling_size_MHz": 396, "highest_NQR_line_MHz": 65.9}}}, "structure": {"cell": {"a": 4.682, "c": 10.13}, "sites": [["Ba", "2g", 0, 0.5, 0.244], ["Pt", "1a", 0, 0, 0], ["Pt", "1b", 0.5, 0.5, 0], ["Pt", "2g", 0, 0.5, 0.642], ["Ge", "1c", 0.5, 0.5, 0.5], ["Ge", "2g", 0, 0.5, 0.891], ["Bi", "1d", 0, 0, 0.5]], "relaxed_in": "r²SCAN", "starting_structure": "a calculated one from the Alexandria database"}, "ground_state": {"method": "r²SCAN", "program": "dft", "energy_above_hull_meV_per_atom": 70, "magnetic_order": "none"}, "notes_on_the_results": {"notes": ["The gradients are for atoms at rest. Vzz is the tensor's principal value of largest size. A coupling is the size of eQVzz/h, for the isotope's tabulated quadrupole moment Q (Stone, IAEA, INDC(NDS)-0833, 2021, and for Bi arXiv:2503.19488). A site's number counts its element's sites in the structure's order.", "By Löwdin's projections in the DFT code, Bi's p orbital along the axis of Vzz holds 1.16 electrons, and the two across it 1.00 each on average. These counts move charge from anions to cations, so they compare only between sites with like neighbours, and to about 0.03 electron. In our tests an imbalance of under 0.2 electron followed the gradient poorly.", "The gradient at Pt1, Pt2 and Pt3 is what is left of large parts that cancel.", "At Ba, Pt1, Pt2, Pt3, Ge1 and Ge2, a coarser mesh of k-points may change the gradient by up to a quarter, or by 0.04 × 10²¹ V/m² where it is small.", "We haven't compared a gradient at Pt1, Pt2 and Pt3 with measurement, so the known error doesn't cover it."]}, "run_times": {"this_property": ["r²SCAN single point with electric field gradients (10 atoms, 1,800 k-points): 3.2 min on 4 vCPUs (Intel Xeon).", "r²SCAN single point with electric field gradients on a coarser k-mesh as a check (10 atoms, 968 k-points): 81 s on 4 vCPUs (Intel Xeon).", "r²SCAN single point (10 atoms, 384 k-points): 49 s on 4 vCPUs (AMD EPYC).", "Together these used 22 vCPU-minutes."]}}